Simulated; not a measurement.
{"formula": "InP3", "space_group": "R-3m", "property": "relaxed structure and formation energy", "method": {"name": "r²SCAN", "program": "dft", "known_error": "On compounds other than oxides and halides in our tests, it missed measured formation enthalpies by 0.06 eV per atom and volumes by 1.6% on average. Its competing phases and elements may have used any of our builds. Put on one zero, their energies agreed within 0.13 meV per atom in nine of ten, but about one magnetic run in fifty ended in another state."}, "notes": ["A learned potential took the relaxation's first steps, and DFT finished it. No distortion of lower symmetry was looked for, except any that an order of spins or orbitals brings, so the crystal may be unstable against one.", "The hull is built from a list of measured and predicted phases of these elements, in the same method. Most of those were relaxed by a learned potential and then loosely by DFT, which in a few left the potential's cell as it was.", "The states at the Fermi level are averaged over about 0.1 eV.", "Our list of phases has no other structure of this formula, so none was compared."], "values": {"formation_energy_eV_per_atom": -0.145, "energy_above_hull_meV_per_atom": 54, "cohesive_energy_eV_per_atom": 3.28, "band_gap_eV": 0.0, "states_at_fermi_level_per_eV_per_atom": 0.1, "unenhanced_sommerfeld_coefficient_mJ_per_K2_per_mol_of_atoms": 0.25, "density_g_per_cm3": 4.23, "volume_Å3_per_atom": 20.38, "magnetic_order": "none", "dimensions_of_bonding": 3, "is_polar": false, "nearest_neighbours_Å": {"P–P": 2.2, "In–P": 2.66}, "neighbours": {"In": "6 P (3 at 2.66 and 3 at 2.93 Å)", "P": "2 P at 2.20 Å (99° apart) and 2 In at 2.66 and 2.93 Å"}, "lowest_mixture_of_other_formulas": [{"formula": "InP", "space_group": "F-43m", "share_of_atoms": 0.5, "formation_energy_eV_per_atom": -0.378, "structure_is_from": "the Materials Project"}, {"formula": "P", "space_group": "P2/c", "share_of_atoms": 0.5, "formation_energy_eV_per_atom": -0.02, "lies_below_the_elements_reference": true}], "energy_above_that_mixture_meV_per_atom": 54}, "measured": ["Measured at an unlisted temperature: a = 7.449 Å and c = 9.885 Å (Kinomura et al., Materials Research Bulletin 18, 53, 1983; COD 1536650). The relaxed volume is 3.0% larger. In the measured cell, the relaxed fractional coordinates put every atom within 0.04 Å of its measured place.", "Measured: volume 19.79 Å³/atom (diffraction)."], "structure": {"cell": {"a": 7.487, "c": 10.077}, "sites": [["In", "6c", 0, 0, 0.2284], ["P", "18h", 0.1488, 0.8512, 0.553]], "relaxed_in": "r²SCAN", "before_relaxation": {"source": "a measured one from the Crystallography Open Database", "space_group": "R-3m", "cell": {"a": 7.449, "c": 9.885}, "sites": [["In", "6c", 0, 0, 0.2245], ["P", "18h", 0.1484, 0.8516, 0.5553]]}}, "notes_on_the_results": {"notes": ["Through its 6 P, In shares corners with 6 In (In–P–In 157°).", "The formation energy is relative to tetragonal In and black P (measured enthalpies usually start from red P or else from white P, which lies higher).", "The relaxed crystal is itself among the listed phases, one from the Materials Project, and the Materials Project or the COD lists a sample in its space group.", "No moments survive from a start with parallel spins.", "Its electrons could fill whole bands, but these overlap the next by at least 0.70 eV."]}, "run_times": {"relaxation_and_ground_state": ["r²SCAN single point, 4 runs (8 atoms): from 6 s (200 k-points, light settings) to 20 s (9×9×9 k-mesh) on 4 vCPUs, summing to 45 s.", "r²SCAN relaxation (8 atoms, 256 k-points, 5 steps): 20 s on 4 vCPUs (Intel Xeon).", "r²SCAN single point with band energies (8 atoms, 7×7×7 k-mesh, bands at 155 k-points): 8 s on 16 vCPUs (AMD EPYC).", "Together these used 6.5 vCPU-minutes."]}}